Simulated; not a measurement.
{"formula": "CaO", "space_group": "Fm-3m", "property": "the elastic constants, and the bulk, shear and Young's moduli", "method": {"name": "small strains, starting from the crystal as relaxed in SCAN", "program": "VASP 6.6.1", "run_in": "SCAN", "as_run": ["VASP strained the relaxed crystal, in SCAN."], "in_general": "The cell is strained slightly along each independent direction, its atoms are relaxed, and the elastic constants are read from the stresses, in the ground state's own method and magnetic order. The moduli are Hill's means for a dense polycrystal at 0 K. They say how a perfect crystal gives at first, and nothing of when it yields or breaks. Our DFT code, VASP or ABINIT gives the forces and stresses, and our own scripts fit the constants to them. Outside our DFT code they also relax the atoms, and they correct VASP's stress for its cutoff."}, "notes": ["VASP strained the relaxed crystal, in SCAN."], "structure": {"cell": {"a": 4.782}, "sites": [["Ca", "4a", 0, 0, 0], ["O", "4b", 0.5, 0.5, 0.5]], "relaxed_in": "SCAN", "starting_structure": "a measured one from the Crystallography Open Database"}, "values": {"bulk_modulus_in_GPa": 119, "shear_modulus_in_GPa": 83, "Young's_modulus_in_GPa": 202}, "notes_on_the_results": {"notes": ["Elastic constants in GPa (atoms relaxed under strains of about 1%): C₁₁ = 237, C₁₂ = 60.4, C₄₄ = 79.7.", "A polycrystal, by Hill's mean: bulk modulus 119 GPa, shear modulus 83.0 GPa, Young's modulus 202 GPa, Poisson's ratio 0.22."]}, "run_times": {"this_calculation": ["The learned potential PET-OMat, finite-difference Hessian to precondition DFT's relaxation, 2 runs (2 atoms): 1 s each on 4 vCPUs (Intel Xeon).", "VASP, SCAN relaxation in a fixed cell for the elastic constants, 2 runs (2 atoms, 9×9×9 k-mesh, 1 step): 26 to 28 s each on 4 vCPUs (AMD EPYC).", "Together these used 3.7 vCPU-minutes."]}}